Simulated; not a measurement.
{"formula": "BaZr4N6", "space_group": "Cmcm", "property": "relaxed structure and formation energy", "method": {"name": "r²SCAN", "program": "dft", "known_error": "On compounds other than oxides and halides in our tests, it missed measured formation enthalpies by 0.06 eV per atom and volumes by 1.6% on average. Its competing phases and elements may have used any of our builds. Put on one zero, their energies agreed within 0.13 meV per atom in nine of ten, but about one magnetic run in fifty ended in another state."}, "notes": ["A learned potential took the relaxation's first steps, and DFT finished it. No distortion of lower symmetry was looked for, except any that an order of spins or orbitals brings, so the crystal may be unstable against one.", "The hull is built from a list of measured and predicted phases of these elements, in the same method. Most of those were relaxed by a learned potential and then loosely by DFT, which in a few left the potential's cell as it was.", "In our tests the cohesive energies of 22 transition metals missed by 0.4 eV per atom on average, and a compound carries its elements' errors in proportion.", "A label such as Zr1 counts that element's sites, in the structure's order.", "The formation energy is relative to bcc Ba, ω-Zr (lower in r²SCAN than its usual form) and N₂ molecules.", "Our list of phases has no other structure of this formula, so none was compared."], "values": {"formation_energy_eV_per_atom": -1.694, "energy_above_hull_meV_per_atom": 13, "cohesive_energy_eV_per_atom": 6.56, "band_gap_eV": 0.78, "gap_is_direct": true, "least_direct_gap_eV": 0.78, "density_g_per_cm3": 6.36, "volume_Å3_per_atom": 13.92, "magnetic_order": "none", "dimensions_of_bonding": 3, "is_polar": false, "nearest_neighbours_Å": {"Zr–N": 2.05, "Ba–N": 2.65}, "neighbours": {"Ba": "8 N (2 at 2.65, 4 at 2.82 and 2 at 3.19 Å) [1 more N at 3.36 Å]", "Zr1": "6 N (3 at 2.05 to 2.13 and 3 at 2.42 to 2.59 Å), 7 Zr at 3.27 to 3.55 Å and 1 Ba at 3.38 Å [ZrN₆ octahedron, uneven bonds, angles 78 to 102°]", "Zr2": "6 N at 2.06 to 2.43 Å and 10 Zr at 3.26 to 3.55 Å [ZrN₆ octahedron, uneven bonds, angles 86 to 99°]", "N1": "6 Zr (4 at 2.31 and 2 at 2.59 Å)", "N2": "2 Zr at 2.05 Å (146° apart) and 2 Ba at 2.65 Å", "N3": "5 Zr (2 at 2.25, 2 at 2.42 and 1 at 2.43 Å) and 1 Ba at 3.19 Å", "N4": "3 Zr (1 at 2.06 and 2 at 2.13 Å) and 2 Ba at 2.82 Å"}, "shortest_distances_of_other_pairs_Å": {"Ba–Ba": 3.27}, "lowest_mixture_of_other_formulas": [{"formula": "Zr3N4", "space_group": "Pnma", "share_of_atoms": 0.636, "formation_energy_eV_per_atom": -1.806, "structure_is_from": "the Materials Project"}, {"formula": "BaZrN2", "space_group": "P4/nmm", "share_of_atoms": 0.364, "formation_energy_eV_per_atom": -1.534, "structure_is_from": "the Materials Project"}], "energy_above_that_mixture_meV_per_atom": 13}, "structure": {"cell": {"a": 3.27, "b": 10.889, "c": 17.207}, "sites": [["Ba", "4c", 0, 0.1518, 0.25], ["Zr", "8f", 0, 0.1011, 0.6363], ["Zr", "8f", 0, 0.3687, 0.5455], ["N", "4a", 0, 0, 0], ["N", "4c", 0, 0.8436, 0.25], ["N", "8f", 0, 0.2634, 0.0788], ["N", "8f", 0, 0.4761, 0.6439]], "relaxed_in": "r²SCAN", "before_relaxation": {"source": "a calculated one from the Alexandria database", "space_group": "Cmcm", "cell": {"a": 3.295, "b": 10.964, "c": 17.35}, "sites": [["Ba", "4c", 0, 0.1516, 0.25], ["Zr", "8f", 0, 0.102, 0.6358], ["Zr", "8f", 0, 0.3689, 0.5455], ["N", "4a", 0, 0, 0], ["N", "4c", 0, 0.8438, 0.25], ["N", "8f", 0, 0.263, 0.0791], ["N", "8f", 0, 0.4762, 0.6444]]}}, "notes_on_the_results": {"notes": ["Through its 8 N, Ba shares faces with 2 Ba, edges with 10 Zr, and corners with 6 Zr. Through its 6 N, Zr1 shares edges with 3 Ba and 7 Zr, and corners with 2 Ba and 4 Zr (Zr–N–Zr 146 to 180°). Through its 6 N, Zr2 shares edges with 2 Ba and 10 Zr, and corners with 1 Ba and 4 Zr (Zr–N–Zr 170 to 180°).", "No moments survive from a start with parallel spins.", "The band gap is direct, at the zone-boundary point k = (0, 1, 0). Here k is in the reciprocal axes of the conventional cell.", "At its size, the gap in r²SCAN is typically 20 to 40% too narrow, by our tests, and can be under half the real one."]}, "run_times": {"relaxation_and_ground_state": ["The learned potential PET-MAD, first guess at the structure, which DFT may not use (22 atoms): 14 s on 4 vCPUs (AMD EPYC).", "r²SCAN single point (22 atoms, 40 k-points, spin-polarised): 26 s on 4 vCPUs (AMD EPYC).", "r²SCAN single point (22 atoms, 160 k-points): 16 s on 16 vCPUs (AMD EPYC).", "r²SCAN relaxation (22 atoms, 96 k-points, 7 steps): 18 s on 16 vCPUs (AMD EPYC).", "r²SCAN single point with band energies (22 atoms, 80 k-points, bands at 90 k-points): 19 s on 16 vCPUs (AMD EPYC).", "r²SCAN single point with band energies (22 atoms, 80 k-points, bands at 4 k-points): 38 s on 4 vCPUs (AMD EPYC).", "Together these used 19 vCPU-minutes."]}}